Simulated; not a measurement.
{"formula": "Y3Te2", "space_group": "R-3m", "property": "band gap", "method": {"name": "HSE06, without phonons or spin–orbit coupling", "program": "dft", "known_error": "In our tests HSE06 left no gap in two magnets that are measured to have one of about 1 eV or more."}, "notes": ["The calculation keeps the crystal's symmetry, so it could miss a gap that needs orbitals or charges to order, or atoms to pair."], "caution": "The crystal's structure or ground state is in some doubt; see the notes after the results.", "values": {"band_gap_eV": 0.0, "sizes_of_the_largest_moments_within_atomic_spheres_μB": {"Y": 0.12}}, "structure": {"cell": {"a": 4.103, "c": 31.622}, "sites": [["Y", "3a", 0, 0, 0], ["Y", "6c", 0, 0, 0.2097], ["Te", "6c", 0, 0, 0.3938]], "relaxed_in": "r²SCAN+rVV10", "starting_structure": "a calculated one from the Alexandria database"}, "ground_state": {"method": "r²SCAN+rVV10", "program": "dft", "energy_above_hull_meV_per_atom": 74, "band_gap_eV": 0.0, "band_gap_with_spin_orbit_eV": 0.0, "magnetic_order": "antiferromagnetic", "kind_of_order_is_decided_in_this_method": false}, "notes_on_the_results": {"notes": ["The remaining notes are on the crystal's structure and ground state.", "The crystal lies 74 meV per atom above another structure of this formula, one from Alexandria in space group Pnma.", "The magnetic order is undecided, since the lowest states are too close to rank with confidence. DFT often gives a metal weak moments that the real one lacks, so this one's may not be real."]}, "run_times": {"this_property": ["HSE06 single point with band energies (10 atoms, 49 k-points, bands at 7 k-points, spin-polarised): 2.0 min on 16 vCPUs (Intel Xeon)."]}}